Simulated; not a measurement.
{"formula": "CuMg(SO4)2", "space_group": "P2_1/c", "property": "lattice thermal conductivity", "of": {"temperature_K": 600}, "method": {"name": "the phonons' Boltzmann equation with three-phonon, four-phonon and isotope scattering but none by spins, and wave-like tunnelling between branches, on forces from r²SCAN", "program": "The DFT code, phono3py 4.13 and FourPhonon 1.3, with our own scripts for the force constants", "known_error": "In our test of r²SCAN near 300 K on 7 crystals with such strongly damped phonons, it was typically a factor of 1.4 from the measured value, and mostly too low. None of those was a metal or a magnet, or held hydrogen."}, "notes": ["The crystal is taken as perfectly ordered, and any mixing of its elements on one kind of site, as in a solid solution, would usually lower the conductivity, and greatly if their masses differ widely.", "The conductivity is a mean over directions, for the perfect lattice as it is at 0 K, whether or not that survives to this temperature.", "The force constants were fitted to the forces in 70 randomly displaced supercells, with Born charges found by perturbation theory with PBEsol+U, on the crystal as relaxed in that, with a U of 7 eV on Cu.", "The forces are those of the antiferromagnetic state that was calculated, at 0 K. Heat that the spins carry is left out, and so is their scattering of phonons. That scattering would lower the lattice's part, above all where the spins are disordered. In our test at 300 K, MnF₂, MnO and MnTe, and NiO and Fe₂O₃ with a U, came out at 0.7 to 1.4 times their measured conductivities, but Cr₂O₃ at 3.4 times.", "The strongest bonds set the cubic forces' share, which says little of a loosely held atom.", "The carriers' medians are weighted by the heat that each mode carries, and that of the free path needn't be the product of the other two. These medians follow whichever modes still carry the heat, so more scattering can raise them.", "Branches are counted from the lowest at each wavevector.", "The phonons' mesh has 225 wavevectors, and a listed mode's share of the heat is that of all its equivalent wavevectors together. The modes nearest Γ also stand for the longer waves that the mesh misses, so their shares, and those of the lowest frequencies, depend on the mesh. The four-phonon rates are sampled at random, so the lifetime and share of a mode that is scattered mostly that way can be far off.", "Tunnelling between branches is in the conductivity, and is left out of the shares of the heat and of the medians.", "An element's sites are numbered in the order in which the structure lists them.", "The heat capacity and the diffusivity too are the vibrations' alone.", "Wavevectors q are in the reciprocal axes of the conventional cell.", "The remaining notes are on the crystal's structure and ground state.", "r²SCAN can choose the wrong magnetic order, or give one to a crystal that really has none."], "caution": "Some of these results are doubtful; see the notes after them.", "values": {"conductivity_W_per_m_K": 2.2, "conductivity_by_axis_W_per_m_K": {"a": 2.1, "b": 2.5, "c": 2.4}, "principal_conductivities_W_per_m_K": [1.7, 2.5, 2.5], "isotopically_pure_conductivity_W_per_m_K": 2.2, "conductivity_in_100_nm_grains_W_per_m_K": 1.9, "conductivity_by_axis_within_one_100_nm_grain_W_per_m_K": {"a": 1.9, "b": 2.1, "c": 2.2}, "frequency_below_which_heat_is_carried_in_100_nm_grains_cm-1": {"50%": 70, "90%": 261}, "percent_of_heat_by_the_lowest_three_branches_in_100_nm_grains": 58, "lattice_thermal_diffusivity_mm2_per_s": 0.72, "isochoric_heat_capacity_MJ_per_m3_K": 3.06, "heat_carriers": {"median_free_path_nm": 8.8, "median_speed_km_per_s": 2.8, "median_lifetime_ps": 3.0, "percent_of_heat_capacity_that_carries_half_the_heat": 0.74}, "frequency_below_which_heat_is_carried_cm-1": {"50%": 62, "90%": 237}, "percent_of_heat_by_frequency_cm-1": {"0 to 50": 32, "50 to 100": 37, "100 to 150": 11, "150 to 200": 6, "200 to 250": 4, "250 to 300": 2, "300 to 350": 2, "350 to 400": 1, "over 400": 4}, "percent_of_heat_by_branch": {"1": 25, "2": 23, "3": 16, "4": 5, "5": 2, "6": 2, "7 to 72": 26}, "modes_that_carry_the_most_heat": [{"branch": 3, "at": "q = (0, 1/5, 0)", "equivalent_wavevectors": 2, "frequency_cm-1": 56, "speed_km_per_s": 6.7, "lifetime_ps": 8.0, "percent_of_heat": 5.0}, {"branch": 1, "at": "q = (1/9, 0, −1/5)", "equivalent_wavevectors": 2, "frequency_cm-1": 30, "speed_km_per_s": 3.1, "lifetime_ps": 20, "percent_of_heat": 2.9}, {"branch": 2, "at": "q = (0, 1/5, 0)", "equivalent_wavevectors": 2, "frequency_cm-1": 30, "speed_km_per_s": 3.5, "lifetime_ps": 16, "percent_of_heat": 2.9}, {"branch": 3, "at": "q = (0, 0, 1/5)", "equivalent_wavevectors": 2, "frequency_cm-1": 56, "speed_km_per_s": 5.8, "lifetime_ps": 5.0, "percent_of_heat": 2.7}, {"branch": 2, "at": "q = (1/9, 0, 0)", "equivalent_wavevectors": 2, "frequency_cm-1": 34, "speed_km_per_s": 3.7, "lifetime_ps": 12, "percent_of_heat": 2.5}, {"branch": 3, "at": "q = (1/9, 0, 0)", "equivalent_wavevectors": 2, "frequency_cm-1": 42, "speed_km_per_s": 4.3, "lifetime_ps": 8.7, "percent_of_heat": 2.5}, {"branch": 1, "at": "q = (0, 1/5, 1/5)", "equivalent_wavevectors": 4, "frequency_cm-1": 41, "speed_km_per_s": 3.1, "lifetime_ps": 9.3, "percent_of_heat": 2.4}, {"branch": 2, "at": "q = (0, 1/5, 1/5)", "equivalent_wavevectors": 4, "frequency_cm-1": 47, "speed_km_per_s": 3.4, "lifetime_ps": 7.9, "percent_of_heat": 2.4}], "heat_capacity_weighted_anharmonic_linewidth_percent_of_frequency": 4.4, "cubic_forces_at_classical_thermal_displacements_percent_of_harmonic": 18, "four_phonon_percent_of_heat_carrying_phonons_scattering": 25, "tunnelling_percent_of_conductivity": 27}, "structure": {"cell": {"a": 4.889, "b": 8.413, "c": 7.909, "beta": 121.6}, "sites": [["Cu", "2a", 0, 0, 0], ["Mg", "2d", 0.5, 0, 0.5], ["S", "4e", 0.1845, 0.1826, 0.7261], ["O", "4e", 0.1268, 0.6389, 0.9448], ["O", "4e", 0.191, 0.1376, 0.2441], ["O", "4e", 0.2373, 0.1206, 0.9156], ["O", "4e", 0.4502, 0.1301, 0.7047]], "relaxed_in": "r²SCAN", "starting_structure": "a calculated one from the Open Quantum Materials Database"}, "ground_state": {"method": "r²SCAN", "program": "dft", "energy_above_hull_meV_per_atom": 0, "magnetic_order": "antiferromagnetic"}, "notes_on_the_results": {"notes": ["The direction of the lowest principal value lies 17° from the normal to b and c.", "The conductivity would be 33% higher without four-phonon scattering, and unchanged in the relaxation-time approximation.", "Our own correction for the longest sound waves, which phono3py's mesh samples poorly, gives 12% of the conductivity.", "The grains' walls are taken to scatter every phonon. The conductivity in grains includes 0.60 W/(m K) of tunnelling, which was calculated again with the walls' scattering added to the modes' widths. The values by axis within one grain include tunnelling.", "Tunnelling isn't calculated again for the mean values without four-phonon scattering and with one isotope of each element, but is held at 0.60 W/(m K).", "By the fitted force constants, the lowest optical mode at Γ is 78 cm⁻¹, moving the atoms mostly along a, with 57% of its kinetic energy on Cu and 34% on O (16% on O3 and 13% on O4); and the lowest mode of the waves that double the cell, at q = (1/2, 1/2, 1/2), is 61 cm⁻¹, with 44% of its kinetic energy on Cu, 40% on O (13% on O2 and 13% on O3) and 12% on S. A mode can be low because its atoms are heavy, so these shares needn't show which atom is held most loosely.", "At 600 K its phonons are strongly damped. Heat then also shifts their frequencies, which is left out, and can change the value by a third or more.", "A separate calculation of its harmonic spectrum, by frozen waves, found no imaginary mode at its own wavevectors.", "The remaining notes are on the crystal's structure and ground state.", "Without a U, the gap in r²SCAN of a compound with moments on an open d shell can be several times too narrow."]}, "run_times": {"this_property": ["Drawing of randomly displaced supercells: 2 s on 4 vCPUs (AMD EPYC).", "r²SCAN single point, 74 runs (spin-polarised): from 15 s (72 atoms, 2×2×2 k-mesh) to 64 s (120 atoms, 12 k-points) on 16 vCPUs (AMD EPYC), summing to 39 min.", "PBEsol+U single point, 4 runs (24 atoms, spin-polarised): from 15 s (24 k-points, light settings) to 20 s (36 k-points) on 4 vCPUs (AMD EPYC), summing to 68 s.", "PBEsol+U single point (24 atoms, 144 k-points, spin-polarised): 24 s on 16 vCPUs (AMD EPYC).", "PBEsol+U search for the lowest filling of the orbitals, 2 runs (24 atoms, 12 k-points, spin-polarised, light settings): 10 to 14 s each on 4 vCPUs (AMD EPYC).", "PBEsol+U relaxation (24 atoms, 36 k-points, spin-polarised, 6 steps): 20 s on 16 vCPUs (AMD EPYC).", "PBEsol+U single point with band energies, 2 runs (24 atoms, 144 k-points, spin-polarised): 27 s (bands at 30 k-points) and 40 s (bands at 102 k-points) on 16 vCPUs (AMD EPYC).", "PBEsol+U DFPT permittivity and Born charges with their ground state (24 atoms, 60 k-points, further k-points of its own for the field's response, spin-polarised): 65 s on 16 vCPUs (AMD EPYC).", "phono3py and FourPhonon, phonon Boltzmann transport with three-phonon scattering and randomly sampled four-phonon processes, after a fit of force constants to given forces (24 atoms, 225 three-phonon q-points): 6.3 min on 16 vCPUs (AMD EPYC).", "Together these used 13 vCPU-hours."]}}